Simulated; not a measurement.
{"formula": "CaAgVO4", "space_group": "Pnma", "property": "band gap", "method": {"name": "HSE06, without phonons or spin–orbit coupling, but for the values that name the coupling", "program": "dft", "known_error": "In our tests on 25 oxides of early transition metals to which it gave 2 to 4 eV, HSE06 missed the measured gap, mostly an edge of absorption, by 0.4 eV on average, and was usually too wide."}, "notes": ["HSE06's band edges were sought on its k-mesh, at points where the ground state's bands lie at or near their edges, and where its own levels pointed to a narrower gap. So a place that symmetry doesn't fix is usually taken from those bands, and is only rough.", "Coordinates of k are in the reciprocal axes of the conventional cell."], "structure": {"cell": {"a": 7.035, "b": 5.896, "c": 9.346}, "sites": [["Ag", "4c", 0.2166, 0.25, 0.062], ["Ca", "4c", 0.4988, 0.25, 0.7651], ["V", "4c", 0.2417, 0.25, 0.3967], ["O", "4c", 0.0316, 0.25, 0.4844], ["O", "4c", 0.4191, 0.25, 0.5207], ["O", "8d", 0.2434, 0.509, 0.79]], "relaxed_in": "r²SCAN", "starting_structure": "a calculated one from the Materials Cloud three-dimensional crystals database, as copied in the data set Massive Atomic Diversity"}, "values": {"band_gap_eV": 3.74, "gap_type": "indirect", "valence_top_at": "near k = (0.33, 0, 0)", "conduction_bottom_at": "near k = (0, 0, 0.36)", "least_direct_gap_eV": 3.94, "least_direct_gap_at": "Γ", "band_gap_with_spin_orbit_eV": 3.72}, "ground_state": {"method": "r²SCAN", "program": "dft", "energy_above_hull_meV_per_atom": 0, "band_gap_eV": 2.51, "magnetic_order": "none"}, "notes_on_the_results": {"notes": ["The gap with spin–orbit coupling is HSE06's, less the 0.02 eV that the coupling takes from the gap in r²SCAN on this structure."]}, "run_times": {"this_property": ["HSE06 single point with band energies, 2 runs (28 atoms, 24 k-points): 36 s (bands at 2 k-points) and 37 s (bands at 1 k-point) on 16 vCPUs (AMD EPYC).", "r²SCAN+SOC single point with band energies (28 atoms, 24 k-points, with a search for the band edges over many further k-points): 24 s on 16 vCPUs (AMD EPYC).", "Together these used 26 vCPU-minutes.", "Of these, the runs added for a study of the band edges with spin–orbit coupling (methods run: r²SCAN+SOC) used 6.4 vCPU-minutes.", "A calculation may also rest on runs that weren't added for it."]}}